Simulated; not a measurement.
{"formula": "SrZn2P2", "space_group": "P-3m1", "property": "spin–orbit splittings at the band edges", "method": {"name": "r²SCAN with spin–orbit coupling", "program": "dft", "known_error": "In our tests on 11 semiconductors with no atom heavier than tellurium, r²SCAN's split-off energies were typically 5% under the measured ones (in Carrier and Wei, arXiv:cond-mat/0403409), while its gaps are usually too narrow, and its spin splittings have had only one test against measurement (Sakano et al., arXiv:1205.3005)."}, "notes": ["The bands, and so the gap, were made self-consistent with spin–orbit coupling, with no atom moved.", "The crystal has an inversion, which with time reversal keeps every level twofold, so no band's spins are split."], "values": {"r²SCAN_gap_without_the_coupling_eV": 1.09, "r²SCAN_gap_with_the_coupling_eV": 1.08, "valence_top_at": "Γ", "conduction_bottom_at": "M", "valence_spin_splitting_meV": 0, "valence_spin_splitting_coefficient_α_eV_Å": 0, "conduction_spin_splitting_meV": 0, "conduction_spin_splitting_coefficient_α_eV_Å": 0}, "measured": ["Measured: band gap 1.7 eV (powder, diffuse reflectance)."], "structure": {"cell": {"a": 4.08, "c": 7.101}, "sites": [["Sr", "1a", 0, 0, 0], ["Zn", "2d", "1/3", "2/3", 0.3708], ["P", "2d", "1/3", "2/3", 0.7243]], "relaxed_in": "r²SCAN", "starting_structure": "a calculated one from the Materials Project"}, "ground_state": {"method": "r²SCAN", "program": "dft", "energy_above_hull_meV_per_atom": 0, "magnetic_order": "none"}, "notes_on_the_results": {"notes": ["Without the coupling, the valence edge at Γ has three levels within 158 meV. With it, the second pair of levels there lies 30 meV lower than the first, and the third 180 meV lower. The closest fit to one threefold level has a split-off energy of 51 meV. That doesn't count as a value, since unrelated levels can fit an energy so far under their spread by chance.", "Without the coupling, the conduction edge isn't a threefold level that lies clear of the other bands, so it gets no split-off energy.", "The remaining notes are on the crystal's structure and ground state.", "At its size, the gap in r²SCAN is typically 20 to 40% too narrow, by our tests, and can be under half the real one."]}, "run_times": {"this_property": ["r²SCAN+SOC single point with band energies (5 atoms, 144 k-points, with a search for the band edges): 26 s on 16 vCPUs (AMD EPYC)."]}}